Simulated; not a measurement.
{"formula": "Ti5Si3O", "space_group": "P6_3/mcm", "property": "electron–phonon coupling and superconductivity", "method": {"name": "Harmonic phonons and their coupling to the electrons by linear response in r²SCAN, without spin–orbit coupling, and then the isotropic Eliashberg equations, with an assumed μ* of 0.13, the conventional value (arXiv:cond-mat/9604124), which we take at the phonons' root mean square energy", "program": "dft", "known_error": "In our tests on 39 superconductors it gave 0.3 to 5.5 times the measured transition temperature, and typically 1.3 times, on 20 its λ was typically 1.5 times the value inferred from experiment, and a few metals that hardly superconduct, or don't, got transitions of up to 12 K."}, "notes": ["The mesh of phonons stands for a supercell 15 Å wide. The electrons' smearing of 0.4 eV, with which the phonons were calculated, can hide a weak charge-density wave. For the sums over the Fermi surface, the phonons and their coupling were interpolated onto a much denser mesh.", "A transition temperature of zero means that none was found down to 0.1 K."], "caution": "Some of these results are doubtful; see the notes after them.", "values": {"electron_phonon_coupling_lambda": 0.28, "lambda_by_the_element_that_moves": {"Ti": 0.18, "Si": 0.08, "O": 0.03}, "three_lowest_branches_share_of_lambda_percent": 10, "most_strongly_coupled_share_of_the_zone_that_gives_half_of_lambda_percent": 46, "superconducting_temperature_K": 0.0, "superconducting_temperature_at_other_mu_star_K": {"0.10": 0, "0.16": 0}, "superconducting_temperature_anisotropic_K": 0.0, "sommerfeld_coefficient_with_phonon_enhancement_mJ_per_K2_per_mol_of_formula_units": 12, "states_of_both_spins_at_fermi_level_per_eV_per_atom": 0.45, "plasma_energy_eV": 2.6, "root_mean_square_fermi_speed_1e6_m_per_s": 0.28, "coupling_weighted_logarithmic_mean_phonon_energy_meV": 29, "coupling_weighted_root_mean_square_phonon_energy_meV": 33, "lambda_times_mean_square_phonon_energy_meV2": 310, "phonon_energy_below_which_half_of_lambda_lies_meV": 28, "highest_phonon_energy_meV": 68}, "structure": {"cell": {"a": 7.408, "c": 5.119}, "sites": [["Ti", "4d", "1/3", "2/3", 0], ["Ti", "6g", 0.2373, 0, 0.25], ["Si", "6g", 0.5923, 0, 0.25], ["O", "2b", 0, 0, 0]], "relaxed_in": "r²SCAN", "starting_structure": "a guess, made by putting other elements into another crystal's structure, and relaxing or resizing it with learned potentials"}, "ground_state": {"method": "r²SCAN", "program": "dft", "energy_above_hull_meV_per_atom": 0, "magnetic_order": "none"}, "notes_on_the_results": {"notes": ["The density of states is averaged over much less than 0.1 eV, and a mean over that range differs from it.", "With an eighth of the points on the mesh for the Fermi surface, λ comes out 11% higher. The density of states on the mesh for the Fermi surface is 6% below the converged one, so λ is probably about as much too low. The figure that is given for the states at the Fermi level is the converged one, and not the mesh's. The phonons' own mesh wasn't refined. At q = (0, 0, 0.5) and q = (0.5, 0, 0.5) in the reciprocal axes of the cell that is given, where a distortion would double the primitive cell, the phonons are merely interpolated, so an instability there could be missed."]}, "run_times": {"this_property": ["r²SCAN single point, 2 runs (18 atoms): 9 s (45 k-points) and 26 s (490 k-points) on 4 vCPUs (AMD EPYC).", "r²SCAN relaxation (18 atoms, 200 k-points, 2 steps): 9 s on 16 vCPUs (AMD EPYC).", "r²SCAN DFPT electron–phonon coupling with its ground state, Boltzmann resistivity and Eliashberg equations (18 atoms, 96 k-points, 12-point q-mesh, 2,592-point fine k- and q-mesh): 2.6 h on 60 vCPUs (AMD EPYC).", "Together these used 158 vCPU-hours."]}}